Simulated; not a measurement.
{"formula": "Sr3AlHO4", "space_group": "I4/mcm", "property": "Seebeck coefficient against doping and temperature", "of": {"carriers": "holes"}, "method": {"name": "Boltzmann equation at a constant relaxation time, on HSE06's bands with spin–orbit coupling", "program": "The DFT code and BoltzTraP2 26.3.1", "known_error": "In our only tests with gaps over 1 eV in r²SCAN, on three oxides and TiCoSb, whose gaps reach 2.2 eV, it fell short of all 14 measured coefficients, typically by a third. Our tests had bands that were fitted to HSE06's levels at fewer k-points."}, "notes": ["Each mass is that of one parabolic band with as many holes and the same conductivity or Seebeck coefficient.", "The values without an axis are for grains of all orientations side by side.", "While one sign of carrier conducts, the coefficient depends on how the relaxation time changes with energy, and not on its length. The second set of values has scattering in proportion to the density of states, which in doped crystals missed measurements by more, nearly always falling short, and sometimes had the wrong sign.", "Doping only moves the Fermi level in the static crystal's bands, which is crude at 10²¹ per cm³. Phonon drag and polarons are left out, and whether the crystal can be so doped or so heated isn't calculated.", "The remaining notes are on the crystal's structure and ground state.", "The gap in r²SCAN is typically 20 to 30% too narrow, by our tests."], "values": {"net_doping_per_cm3": [1e+18, 1e+19, 1e+20, 1e+21], "seebeck_coefficient_microvolt_per_K": {"300 K": [497, 302, 142, 95], "600 K": [662, 465, 283, 150], "900 K": [754, 556, 362, 190]}, "seebeck_coefficient_with_scattering_by_density_of_states_microvolt_per_K": {"300 K": [435, 240, 69, -36], "600 K": [543, 345, 156, 9], "900 K": [624, 426, 232, 62]}, "seebeck_coefficient_by_axis_microvolt_per_K": {"a": {"300 K": [498, 304, 144, 102], "600 K": [671, 475, 293, 162], "900 K": [766, 568, 374, 201]}, "c": {"300 K": [495, 300, 139, 79], "600 K": [643, 446, 262, 121], "900 K": [726, 529, 334, 160]}}, "conductivity_over_relaxation_time_1e18_per_ohm_m_s": {"300 K": [0.027, 0.27, 2.4, 15], "600 K": [0.018, 0.18, 1.7, 12], "900 K": [0.012, 0.12, 1.2, 10]}, "conductivity_over_relaxation_time_by_axis_1e18_per_ohm_m_s": {"a": {"300 K": [0.026, 0.26, 2.3, 15], "600 K": [0.018, 0.18, 1.7, 13], "900 K": [0.013, 0.13, 1.3, 11]}, "c": {"300 K": [0.029, 0.29, 2.6, 15], "600 K": [0.018, 0.18, 1.7, 11], "900 K": [0.011, 0.11, 1.1, 8.1]}}, "fermi_level_below_the_valence_band_top_eV": {"300 K": [-0.08, -0.02, 0.06, 0.19], "600 K": [-0.25, -0.13, 0.0, 0.15], "900 K": [-0.46, -0.28, -0.1, 0.1]}, "conductivity_mass_in_electron_masses": {"300 K": [1.1, 1.1, 1.2, 1.9], "600 K": [1.6, 1.6, 1.7, 2.3], "900 K": [2.3, 2.3, 2.4, 2.8]}, "seebeck_mass_in_electron_masses": {"300 K": [1.0, 1.0, 1.2, 3.4], "600 K": [1.8, 1.9, 2.1, 3.0], "900 K": [2.5, 2.5, 2.6, 2.9]}, "highest_power_factor_over_relaxation_time_1e10_W_per_m_K2_s": {"300 K": 13, "600 K": 27, "900 K": 36}, "doping_at_that_power_factor_per_cm3": {"300 K": 1e+21, "600 K": 1e+21, "900 K": 1e+21}, "seebeck_coefficient_at_that_power_factor_microvolt_per_K": {"300 K": 95, "600 K": 150, "900 K": 190}, "with_a_coefficient_of_at_least_100_microvolt_per_K": {"highest_power_factor_over_relaxation_time_1e10_W_per_m_K2_s": {"300 K": 13}, "doping_at_that_power_factor_per_cm3": {"300 K": 8e+20}, "seebeck_coefficient_at_that_power_factor_microvolt_per_K": {"300 K": 100}}, "gap_of_these_bands_eV": 6.05}, "structure": {"cell": {"a": 6.735, "c": 11.178}, "sites": [["Sr", "4a", 0, 0, 0.25], ["Sr", "8h", 0.1681, 0.6681, 0], ["Al", "4b", 0, 0.5, 0.25], ["O", "16l", 0.1428, 0.6428, 0.3518], ["H", "4c", 0, 0, 0]], "relaxed_in": "r²SCAN", "starting_structure": "a calculated one from the Open Quantum Materials Database"}, "ground_state": {"method": "r²SCAN", "program": "dft", "energy_above_hull_meV_per_atom": 0, "magnetic_order": "none"}, "notes_on_the_results": {"notes": ["HSE06's levels were calculated at every k-point. A rough fit to them, from r²SCAN's bands, served only to choose the first of those k-points.", "The bands have a gap of 6.05 eV, against a gap of 5.20 eV in r²SCAN with spin–orbit coupling.", "Within 0.3 eV of their top, the valence bands have maxima at Γ (one valley), at the zone-boundary point k = (0.5, 0.5, 0) (2 valleys, 0.15 eV lower) and at the zone-boundary point k = (0, 0, 1) (one valley, 0.25 eV lower). Here k is in the reciprocal axes of the conventional cell. Valleys with a barrier of under 15 meV between them count as one. Where two bands cross, the interpolation can make the crossing look like a valley.", "The sums count the calculated bands' states within 1.2 eV of the band edges, with BoltzTraP2's limit on the Fermi function's argument (fd._FD_XMAX) set to 60. For the second set, our script finds the mean squared velocity at each energy in bins of 0.005 meV, on up to eight randomly shifted k-meshes.", "BoltzTraP2 interpolated the bands from 201 k-points that symmetry leaves distinct, and misses further points near the edges by about 1 meV. As a check, the sums were repeated with those further points in the interpolation, with other random shifts. That changes the given tables of Seebeck coefficients and conductivities by 1% or less, with a coefficient's size taken as at least 86 μV/K and at most 500.", "The highest power factor is sought among the dopings of 10¹⁷ to 10²¹ per cm³ that give the coefficient the carriers' own sign, and leave the Fermi level within 0.5 eV of the gap. At 300, 600 and 900 K it is still rising at one of those limits. At 300 K its coefficient is under 100 μV/K in size, so the carriers' own conduction of heat would leave a poor thermoelectric."]}, "run_times": {"this_property": ["r²SCAN+SOC single point with band energies, 6 runs (18 atoms, 32 k-points): from 10 s (bands at 5 k-points) to 44 s (bands at 107 k-points) on 16 vCPUs (AMD EPYC), summing to 2.3 min.", "Gaussian-process model of a hybrid's correction to the bands, 4 runs: 2 to 3 s each on 4 vCPUs (AMD EPYC), summing to 9 s.", "HSE06+SOC single point with band energies, 3 runs (18 atoms, 16 k-points, light settings): from 62 s (bands at 12 k-points) to 1.8 min (bands at 18 k-points) on 16 vCPUs (AMD EPYC), summing to 4.3 min.", "HSE06+SOC single point with band energies, 2 runs (18 atoms, 16 k-points, bands at 127 k-points, light settings): 29 to 32 min each on 16 vCPUs (Intel Xeon).", "BoltzTraP2, band interpolation and Boltzmann transport, 2 runs (18 atoms, 15 bands): 27 s (229 irreducible k-points) and 28 s (201 irreducible k-points) on 4 vCPUs (Intel Xeon).", "BoltzTraP2, band interpolation and search for valleys (18 atoms, 15 bands, 201 irreducible k-points): 3 s on 4 vCPUs (Intel Xeon).", "Together these used 18 vCPU-hours."]}}